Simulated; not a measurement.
{"formula": "K2MnNp2Se6", "space_group": "C2/m", "property": "refractive index and optical absorption", "method": {"name": "r²SCAN+rVV10 by independent particles, moved to HSE06's gap, without excitons, local fields, phonons or spin–orbit coupling", "program": "dft", "known_error": "We have no test on magnets, and in our tests on 54 other crystals with direct gaps over 1.2 eV, it missed the refractive index measured below the gap by 3% on average."}, "notes": ["Spin–orbit coupling, which is left out, splits a partly filled f shell, and may change the gap and this spectrum markedly.", "The onsets share the error of HSE06's gap. We have no test on such magnets, and in our tests on four magnetic dioxides of actinides HSE06 missed the measured gap by 0.3 eV on average.", "The remaining notes are on the crystal's structure and ground state.", "A partly filled 5f shell has several states in r²SCAN, and a calculation can end in one that is up to 0.1 eV per atom above the lowest, with another gap and another ranking of the magnetic orders.", "The ground state's moments on neptunium are the spins alone, without the orbital moments that spin–orbit coupling brings. The real moments on neptunium, and their order, may be quite different, or they may vanish.", "r²SCAN puts the filled 5f levels of neptunium too high and the empty ones too low, so the real gap may be much wider than r²SCAN's.", "r²SCAN+rVV10 can choose the wrong magnetic order, or give one to a crystal that really has none."], "caution": "Some of these results are doubtful; see the notes after them.", "structure": {"cell": {"a": 7.055, "b": 12.205, "c": 8.045, "beta": 106.91}, "sites": [["K", "4g", 0, 0.1661, 0], ["Mn", "2c", 0, 0, 0.5], ["Np", "4h", 0, 0.3337, 0.5], ["Se", "4i", 0.2588, 0, 0.3011], ["Se", "8j", 0.2313, 0.1646, 0.701]], "relaxed_in": "r²SCAN+rVV10", "starting_structure": "a calculated one from the Alexandria database"}, "values": {"refractive_index_at_long_wavelengths": 2.4, "electronic_permittivity": 5.76, "refractive_index_at_589_nm": 2.57, "refractive_index_at_589_nm_by_polarisation": {"along b": 2.35, "perpendicular to the ab plane": 2.29, "along a": 3.08}, "birefringence_at_long_wavelengths": 0.343, "birefringence_at_589_nm": 0.784, "abbe_number": null, "onset_of_direct_absorption_at_1_per_μm_eV": 1.9, "onset_above_band_gap_eV": 0.02, "onset_of_direct_absorption_at_10_per_μm_eV": 2.28, "direct_absorption_at_589_nm_per_μm": 6.3, "efficiency_of_an_ideal_solar_cell_0.5_μm_thick_by_direct_absorption_percent": 24.4}, "ground_state": {"method": "r²SCAN+rVV10", "program": "dft", "energy_above_hull_meV_per_atom": 40, "magnetic_order": "antiferromagnetic", "kind_of_order_is_decided_in_this_method": false}, "notes_on_the_results": {"notes": ["Every transition is moved up by 1.02 eV, which makes the least direct gap 1.90 eV, as in HSE06. The band gap in HSE06 is 1.88 eV, and without phonons nothing is absorbed between the two.", "The transition across r²SCAN+rVV10's least direct gap is weak: its Kane energy 2|p|²/m is 0.08 eV, as a mean over polarisations. That is summed over the 2 transitions within about 0.03 eV of the lowest. The first transition at that point whose mean Kane energy is 1 eV or more lies 2.57 eV higher.", "Some polarisation reaches 1 per μm at 1.90 eV, and at 2.39 eV all of them do, a spread of 0.49 eV. The first polarisation lies along b and the last nearly perpendicular to the ab plane, 90° apart.", "Up to 9 eV, the mean ε₂, smoothed by 0.1 eV, has peaks of 2.3 at 2.4 eV, 5.6 at 5.5 eV and 5.0 at 6.7 eV.", "Light of 589 nm lies above the direct gap, so the index there is the real part of a complex one, which we haven't tested and which can change fast with the wavelength. The mean index doesn't rise from 656 nm to 486, where it is 2.93 and 2.37, so it has no Abbe number.", "The mean indices, the absorption, its onsets and the efficiency are from n and k averaged over the three principal polarisations, whose permittivities are the eigenvalues of the complex tensor. The electronic permittivity is the mean of those eigenvalues in the static limit, and so needn't be the mean index squared. At 589 nm the three polarisations have indices of 2.29, 2.35 and 3.08, and coefficients 4πk/λ of 0.06, 12 and 6.6 per μm. The onsets that are given for single polarisations are for linear ones, which needn't be these. Where the polarisations differ much, a real film or powder can be far from their mean, depending on its grains' size and orientation.", "Sunlight (AM1.5G) offers 17.5 mA/cm² above the band gap of 1.88 eV, of which a film 500 nm thick on a mirror, with no reflection at its front, absorbs 16.8. With only the radiative loss of a perfect absorber with that gap, a film's efficiency would be 24.4%. That is as uncertain as the absorption near the edge.", "The shift exceeds the gap that it corrects, so the strength of the absorption near the edge is uncertain. Where that absorption is strong, the index is uncertain too, even at long wavelengths. In a magnet one shift for all transitions is crude, and those within an ion's own shell, which colour many such crystals, are missing. With Np, spin–orbit coupling could lower the edge by anything from almost nothing to about 1.2 eV, and no value from this spectrum is corrected for that. If p, d or f levels of Np form a band edge, spin–orbit coupling mixes them, which can brighten a weak or forbidden transition, though not one that parity forbids, and can shrink the spread between polarisations. r²SCAN+rVV10 misplaces the f levels of Np, so the transitions from or to them are unreliable."]}, "run_times": {"this_property": ["HSE06 single point with band energies, 2 runs (22 atoms, 12 k-points, bands at 5 k-points, spin-polarised): 13 to 23 min each on 32 vCPUs (Intel Xeon).", "PBEsol+U single point, with its SCF unconverged (22 atoms, 4 k-points, spin-polarised): 3.0 min on 4 vCPUs (Intel Xeon).", "PBEsol+U single point, 2 runs (22 atoms, 4 k-points, spin-polarised): 43 s to 9.2 min each on 4 vCPUs (Intel Xeon).", "PBEsol+U search for the lowest filling of the orbitals (22 atoms, 4 k-points, spin-polarised, light settings): 5.3 min on 4 vCPUs (Intel Xeon).", "r²SCAN+rVV10 single point with independent-particle optics, 2 runs (22 atoms, 72 k-points, spin-polarised): 5.6 min (1 k-point for the optics, 93 empty bands) and 2.7 h (174 empty bands, k·p interpolation between the k-points) on 16 vCPUs (Intel Xeon).", "Together these used 65 vCPU-hours."]}}